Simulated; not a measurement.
{"formula": "BiCd2O2(AsO4)", "space_group": "Cmc2_1", "property": "Seebeck coefficient against doping and temperature", "of": {"carriers": "holes"}, "method": {"name": "Boltzmann equation at a constant relaxation time, on HSE06's bands with spin–orbit coupling, as our own script fitted them to its levels and r²SCAN's", "program": "The DFT code and BoltzTraP2 26.3.1", "known_error": "In our only tests with gaps over 1 eV in r²SCAN, on three oxides and TiCoSb, whose gaps reach 2.2 eV, it fell short of all 14 measured coefficients, typically by a third."}, "notes": ["BoltzTraP2 interpolated the bands from 382 k-points that symmetry leaves distinct, and misses further points near the edges by about 2 meV.", "Each mass is that of one parabolic band with as many holes and the same conductivity or Seebeck coefficient.", "The values without an axis are for grains of all orientations side by side.", "While one sign of carrier conducts, the coefficient depends on how the relaxation time changes with energy, and not on its length. The second set of values has scattering in proportion to the density of states, which in doped crystals missed measurements by more, nearly always falling short, and sometimes had the wrong sign.", "Doping only moves the Fermi level in the static crystal's bands, which is crude at 10²¹ per cm³. Phonon drag and polarons are left out, and whether the crystal can be so doped or so heated isn't calculated."], "caution": "Some of these results are doubtful; see the notes after them.", "values": {"seebeck_coefficient_microvolt_per_K": null}, "structure": {"cell": {"a": 8.658, "b": 11.981, "c": 5.462}, "sites": [["Bi", "4a", 0, 0.0943, 0], ["Cd", "8b", 0.1961, 0.3961, 0.0049], ["As", "4a", 0, 0.3172, 0.5444], ["O", "4a", 0, 0.3212, 0.2327], ["O", "4a", 0, 0.444, 0.6856], ["O", "8b", 0.1544, 0.0021, 0.2596], ["O", "8b", 0.1609, 0.2537, 0.6526]], "relaxed_in": "r²SCAN", "starting_structure": "a calculated one from the Materials Project"}, "ground_state": {"method": "r²SCAN", "program": "dft", "energy_above_hull_meV_per_atom": 0, "magnetic_order": "none"}, "notes_on_the_results": {"notes": ["The fit to HSE06's levels misses by more than our check allows. So the figures are only a guide, and aren't counted as this crystal's values.", "The bands are r²SCAN's, corrected by a fit to HSE06's own levels at 62 k-points. Near the edges the fit misses a point that is left out of it by about 32 meV, on average.", "The bands have a gap of 3.65 eV, against a gap of 2.86 eV in r²SCAN with spin–orbit coupling.", "Within 0.3 eV of their top, the valence bands have maxima at a point near k = (0.37, 0.2, 0.04) (4 valleys, in one spin–orbit branch), at a point near k = (0.4, 0.23, 0) (4 valleys, in one spin–orbit branch, 0.02 eV lower), at the zone-boundary point k = (0, 1, 0) (one valley, 0.06 eV lower) and at a point near k = (0, 0.3, 0) (2 valleys, in one spin–orbit branch, 0.15 eV lower). Here k is in the reciprocal axes of the conventional cell. Near the valence band's top the fit misses one of HSE06's own levels by 90 meV, so a valley there may be only the fit's, and the holes' masses and coefficients may be well off. Valleys with a barrier of under 15 meV between them count as one. Where the coupling parts the spins, a valley that is named for a point may lie beside it.", "The highest power factor is sought among the dopings of 10¹⁷ to 10²¹ per cm³ that give the coefficient the carriers' own sign, and leave the Fermi level within 0.5 eV of the gap. At 900 K it is still rising at one of those limits.", "The remaining notes are on the crystal's structure and ground state.", "Without spin–orbit coupling, a wide gap in r²SCAN of an oxide of Bi is typically within about 10% of the measured edge of absorption."]}, "run_times": {"this_property": ["r²SCAN+SOC single point with band energies, 10 runs (20 atoms, 45 k-points): from 16 s (bands at 8 k-points) to 62 s (bands at 59 k-points) on 16 vCPUs, summing to 6.4 min.", "Gaussian-process model of a hybrid's correction to the bands, 5 runs: 1 to 5 s each on 4 vCPUs, summing to 16 s.", "HSE06+SOC single point with band energies, 9 runs (20 atoms, 3×3×3 k-mesh, bands at 6 k-points, light settings): 86 s to 4.8 min each on 32 vCPUs, summing to 23 min.", "BoltzTraP2, band interpolation and Boltzmann transport (20 atoms, 22 bands, 382 irreducible k-points): 22 s on 4 vCPUs (Intel Xeon).", "BoltzTraP2, band interpolation and search for valleys (20 atoms, 22 bands, 382 irreducible k-points): 13 s on 4 vCPUs (Intel Xeon).", "Together these used 14 vCPU-hours."]}}